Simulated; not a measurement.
{"formula": "Zn2CoTa2O8", "space_group": "C2/c", "property": "electronic permittivity and Born charges", "method": {"name": "HSE06 perturbation theory, with the ions held, on the structure from r²SCAN+U (U = 2.3 eV on Co), in its magnetic order", "program": "dft", "known_error": "In our tests of HSE06 on 15 magnetic insulators, beside four in which it gave no value or didn't finish, the electronic permittivity was typically 6% from the measured one, and no crystal's mean error was much over 10%, except in two compounds of Eu, whose values were 20 and 51% too high."}, "notes": ["The indices and the reflectance, at normal incidence, hold well below the gap and above the vibrations, and the polarisability is by Clausius and Mossotti's relation. A single permittivity is a mean over directions, and the single index and the reflectance follow from the mean electronic permittivity. The principal indices are listed lowest first, and the birefringence is their spread.", "Tensors have x along a and y in the plane of a and b, and a Born tensor is that of the atom at its site's listed position, with a row for each direction of the field. An element's sites are numbered in the structure's order.", "The structure's stability wasn't tested in HSE06.", "The values leave out spin–orbit coupling.", "The remaining notes are on the crystal's structure and ground state.", "In our tests on oxides, the gap in r²SCAN with a U missed measured ones by 0.5 eV on average, and was about as often too wide as too narrow.", "r²SCAN+U can choose the wrong magnetic order, or give one to a crystal that really has none."], "caution": "The crystal's structure or ground state is in some doubt; see the notes after the results.", "structure": {"cell": {"a": 19.023, "b": 5.884, "c": 5.216, "beta": 90.1}, "sites": [["Zn", "8f", 0.2197, 0.1536, 0.2643], ["Co", "4e", 0, 0.1431, 0.25], ["Ta", "8f", 0.1145, 0.3401, 0.7622], ["O", "8f", 0.0583, 0.1244, 0.9111], ["O", "8f", 0.0691, 0.3862, 0.4259], ["O", "8f", 0.1793, 0.398, 0.0611], ["O", "8f", 0.1929, 0.1459, 0.6339]], "relaxed_in": "r²SCAN+U (U = 2.3 eV on Co)", "starting_structure": "a calculated one from the Materials Project"}, "values": {"electronic_permittivity": 4.25, "refractive_index": 2.06, "principal_refractive_indices": [2.03, 2.057, 2.098], "birefringence": 0.068, "reflectance_below_the_gap": 0.12, "electronic_polarisability_Å3_per_formula_unit": 18.1, "electronic_permittivity_tensor": [[4.15, 0, -0.08], [0, 4.23, 0], [-0.08, 0, 4.37]], "born_charges_e": [{"site": "Zn", "mean": 2.35, "tensor": [[2.34, 0.01, 0.07], [-0.08, 2.38, 0.12], [0.02, -0.22, 2.33]]}, {"site": "Co", "mean": 2.65, "tensor": [[2.94, 0, -0.02], [0, 2.62, 0], [-0.02, 0, 2.38]]}, {"site": "Ta", "mean": 5.83, "tensor": [[5.33, 0.12, -0.3], [-0.23, 5.65, -0.29], [-0.31, 0.19, 6.53]]}, {"site": "O1", "mean": -2.27, "tensor": [[-2.37, -1.24, 0.78], [-1.22, -2.62, 0.64], [0.74, 0.53, -1.83]]}, {"site": "O2", "mean": -2.45, "tensor": [[-1.79, -0.59, -0.47], [-0.48, -2.29, 0.78], [-0.53, 0.81, -3.28]]}, {"site": "O3", "mean": -2.46, "tensor": [[-2.4, 0.38, -0.53], [0.43, -2.1, -0.42], [-0.48, -0.52, -2.89]]}, {"site": "O4", "mean": -2.32, "tensor": [[-2.57, 0.69, 0.45], [0.92, -2.34, -0.33], [0.56, -0.25, -2.05]]}]}, "ground_state": {"method": "r²SCAN+U", "program": "dft", "energy_above_hull_meV_per_atom": 12, "magnetic_order": "ferromagnetic", "kind_of_order_is_decided_in_this_method": false}, "notes_on_the_results": {"notes": ["The remaining notes are on the crystal's structure and ground state.", "The magnetic order is undecided, since the lowest states are too close to rank with confidence.", "The gap depends on the order: in r²SCAN+U and on the same k-points, another state, with opposed spins and no net moment, has a gap that is 0.10 eV wider."]}, "run_times": {"this_property": ["HSE06 single point (26 atoms, 15 k-points, spin-polarised): 4.9 min on 16 vCPUs (Intel Xeon).", "HSE06 DFPT permittivity and Born charges with their ground state (26 atoms, 15 k-points, further k-points of its own for the field's response, spin-polarised): 4.9 min on 32 vCPUs (Intel Xeon).", "Together these used 3.9 vCPU-hours."]}}